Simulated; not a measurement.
{"formula": "C10H12N2O3S", "space_group": "P-1", "property": "band gap", "method": {"name": "HSE06, without phonons or spin–orbit coupling, but for the values that name the coupling", "program": "dft", "known_error": ""}, "notes": ["HSE06's band edges were sought on its k-mesh, at points where the ground state's bands lie at or near their edges, and where its own levels pointed to a narrower gap. So a place that symmetry doesn't fix is usually taken from those bands, and is only rough.", "Coordinates of k are in the reciprocal axes of the conventional cell."], "values": {"band_gap_eV": 3.18, "gap_type": "indirect", "valence_top_at": "Γ", "conduction_bottom_at": "near k = (0.13, 0.47, 0.22)", "least_direct_gap_eV": 3.24, "least_direct_gap_at": "near k = (0.3, −0.46, 0.33)", "band_gap_with_spin_orbit_eV": 3.18}, "structure": {"cell": {"a": 6.652, "b": 7.97, "c": 9.947, "alpha": 89.13, "beta": 89.12, "gamma": 85.91}, "sites": [["C", "2i", -0.0089, 0.2467, 0.0149], ["C", "2i", 0.0671, 0.6513, 0.0952], ["C", "2i", 0.0766, 0.4094, 0.8191], ["C", "2i", 0.1086, 0.9043, 0.7907], ["C", "2i", 0.1951, 0.2056, 0.0384], ["C", "2i", 0.2325, 0.904, 0.4418], ["C", "2i", 0.2807, 0.3701, 0.8427], ["C", "2i", 0.3004, 0.546, 0.3984], ["C", "2i", 0.3395, 0.2689, 0.9525], ["C", "2i", 0.4364, 0.6326, 0.3202], ["H", "2i", 0.02, 0.0194, 0.8193], ["H", "2i", 0.0237, 0.8339, 0.7198], ["H", "2i", 0.0335, 0.4899, 0.734], ["H", "2i", 0.0865, 0.8661, 0.4101], ["H", "2i", 0.2256, 0.6161, 0.1087], ["H", "2i", 0.1799, 0.6081, 0.4562], ["H", "2i", 0.2443, 0.1289, 0.124], ["H", "2i", 0.2505, 0.937, 0.7453], ["H", "2i", 0.229, 0.0406, 0.4487], ["H", "2i", 0.2749, 0.8462, 0.5379], ["H", "2i", 0.4182, 0.5746, 0.7486], ["H", "2i", 0.4979, 0.2404, 0.9735], ["O", "2i", 0.1523, 0.3123, 0.4629], ["O", "2i", 0.1618, 0.8033, 0.9059], ["O", "2i", 0.4268, 0.2803, 0.3395], ["N", "2i", 0.2947, 0.3747, 0.4], ["N", "2i", 0.4228, 0.4463, 0.758], ["S", "2i", 0.4254, 0.8514, 0.3184]], "relaxed_in": "r²SCAN+rVV10", "starting_structure": "a measured one from the Crystallography Open Database"}, "ground_state": {"method": "r²SCAN+rVV10", "program": "dft", "energy_above_hull_meV_per_atom": 331, "band_gap_eV": 2.44, "magnetic_order": "none"}, "notes_on_the_results": {"notes": ["Spin–orbit coupling doesn't change the gap in r²SCAN on this structure, and so is taken not to change HSE06's.", "The remaining notes are on the crystal's structure and ground state.", "Its volume ends 7% smaller than in the measured structure from which it began. The calculation leaves out thermal and zero-point expansion."]}, "run_times": {"this_property": ["HSE06 single point with band energies (56 atoms, 24 k-points, bands at 8 k-points): 74 s on 32 vCPUs (Intel Xeon).", "r²SCAN single point, 2 runs (56 atoms): 9 s (24 k-points) and 17 s (72 k-points) on 16 vCPUs (Intel Xeon).", "r²SCAN single point with band energies, 3 runs (56 atoms, 24 k-points): from 17 s (bands at 15 k-points) to 64 s (bands at 107 k-points) on 16 vCPUs (Intel Xeon), summing to 2.1 min.", "r²SCAN+SOC single point with band energies (56 atoms, 24 k-points, with a search for the band edges over many further k-points): 28 s on 16 vCPUs (Intel Xeon).", "Together these used 88 vCPU-minutes.", "Of these, the runs added for a study of the band edges with spin–orbit coupling (methods run: r²SCAN, r²SCAN+SOC) used 48 vCPU-minutes.", "A calculation may also rest on runs that weren't added for it."]}}